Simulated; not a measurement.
{"formula": "Sr2AgO2F2", "space_group": "I4/mmm", "property": "Bader charges", "method": {"name": "r²SCAN, with Bader's analysis of the density", "program": "our DFT code", "known_error": "In our tests on over 100 crystals, our DFT code's and VASP's mean charges of an element differed by 0.01 e in the median, and by about 0.3 e at most, in perchlorates, where our DFT code's match a calculation with all the electrons."}, "notes": ["A Bader charge is not an oxidation state: in a salt it's usually smaller, and in an alloy it also counts how the atoms share the space.", "Our own script averages the atoms' charges, and gives any maximum of the density on a bond between two like atoms of a non-metal or metalloid to those atoms.", "Electrons between the atoms, as in an electride, count as an atom's unless the density has a maximum there."], "caution": "The crystal's structure or ground state is in some doubt; see the notes after the results.", "values": {"mean_charges_e": {"Ag": 0.82, "Sr": 1.66, "O": -1.21, "F": -0.87}, "mean_basin_volumes_Å3": {"Ag": 18.9, "Sr": 16.3, "O": 13.2, "F": 15.4}}, "structure": {"cell": {"a": 4.173, "c": 12.455}, "sites": [["Ag", "2a", 0, 0, 0], ["Sr", "4e", 0, 0, 0.3634], ["O", "4c", 0, 0.5, 0], ["F", "4d", 0, 0.5, 0.25]], "relaxed_in": "r²SCAN", "starting_structure": "a calculated one, made by putting other elements into a structure from the Materials Project or the Crystallography Open Database and relaxing it with the learned potential PET-OMat"}, "ground_state": {"method": "r²SCAN", "program": "our DFT code", "energy_above_hull_meV_per_atom": 11, "magnetic_order": "none"}, "notes_on_the_results": {"notes": ["The remaining notes are on the crystal's structure and ground state.", "By the formula's charges, there are holes on its Ag or its anions, which r²SCAN may spread too far. So the real crystal may have moments or a gap, as most other salts with such holes do in our calculations."]}, "run_times": {"this_property": ["Our DFT code, r²SCAN single point with Bader charges (7 atoms, 800 k-points): 9 s on 4 vCPUs (AMD EPYC)."]}}